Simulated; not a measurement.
{"formula": "V3Zn4", "space_group": "P2_1/m", "property": "Bader charges", "method": {"name": "r²SCAN, with Bader's analysis of the density", "program": "our DFT code", "known_error": "In our tests on over 100 crystals, our DFT code's and VASP's mean charges of an element differed by 0.01 e in the median, and by about 0.3 e at most, in perchlorates, where our DFT code's match a calculation with all the electrons."}, "notes": ["Sites are numbered by element in the order of the structure's list, and are given only where an element's atoms differ by 0.05 e or more.", "A Bader charge is not an oxidation state: in a salt it's usually smaller, and in an alloy it also counts how the atoms share the space.", "Our own script averages the atoms' charges, and gives any maximum of the density on a bond between two like atoms of a non-metal or metalloid to those atoms.", "Electrons between the atoms, as in an electride, count as an atom's unless the density has a maximum there.", "The remaining notes are on the crystal's structure and ground state.", "r²SCAN can give a metal moments that are too large, or that the real one lacks, and can choose the wrong order."], "values": {"mean_charges_e": {"V": 0.38, "Zn": -0.28}, "charges_of_unlike_sites_e": {"V1": 0.41, "V2": 0.28, "V3": 0.44, "Zn1": -0.23, "Zn2": -0.22, "Zn3": -0.37, "Zn4": -0.32}, "mean_basin_volumes_Å3": {"V": 12.6, "Zn": 14.9}}, "structure": {"cell": {"a": 6.572, "b": 4.102, "c": 7.626, "beta": 109.04}, "sites": [["V", "2e", -0.0001, 0.25, 0.2253], ["V", "2e", 0.1481, 0.25, 0.9614], ["V", "2e", 0.7389, 0.25, 0.8413], ["Zn", "2e", 0.2829, 0.25, 0.665], ["Zn", "2e", 0.4304, 0.25, 0.3941], ["Zn", "2e", 0.5732, 0.25, 0.1178], ["Zn", "2e", 0.8722, 0.25, 0.5424]], "relaxed_in": "r²SCAN", "starting_structure": "a calculated one from the Open Quantum Materials Database"}, "ground_state": {"method": "r²SCAN", "program": "our DFT code", "energy_above_hull_meV_per_atom": 93, "magnetic_order": "ferrimagnetic", "kind_of_order_is_decided_in_this_method": false}, "run_times": {"this_property": ["Our DFT code, r²SCAN single point with Bader charges (14 atoms, 480 k-points, spin-polarised): 2.4 min on 16 vCPUs (AMD EPYC)."]}}